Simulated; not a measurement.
{"formula": "CsMnSeBr6", "space_group": "P1", "property": "electric field gradients and quadrupole couplings", "method": {"name": "r²SCAN+U+rVV10 (U = 1.7 eV on Mn)", "program": "dft", "known_error": "In our tests on 74 crystals, none a known magnet or with a U, 83 quadrupole couplings lay typically 10% from the measured ones, but small ones can be far off, and in four salts with nearly degenerate d orbitals Fe's Mössbauer splittings were mostly 1.6 to 3 times too large."}, "notes": ["The gradients are for atoms at rest. Vzz is the tensor's principal value of largest size. A coupling is the size of eQVzz/h, for the isotope's tabulated quadrupole moment Q (Stone, IAEA, INDC(NDS)-0833, 2021). A site's number counts its element's sites in the structure's order.", "The gradients are those of the magnetic state, whose order, uneven filling of the orbitals or slight distortion can give a site a gradient or an asymmetry that the structure's symmetry forbids. Where it makes a site's atoms differ, the largest is given. An NQR line leaves out the hyperfine field of that order, which would split it.", "The remaining notes are on the crystal's structure and ground state.", "In our tests on five chlorides and bromides, the gap in r²SCAN with a U was up to 1.5 eV too narrow.", "r²SCAN+U+rVV10 can choose the wrong magnetic order, or give one to a crystal that really has none."], "caution": "Some of these results are doubtful; see the notes after them.", "values": {"sites": {"Cs": {"Vzz_1e21_V_per_m2": -4.16, "asymmetry": 0.61, "isotope": "133Cs", "quadrupole_coupling_size_MHz": 0.345, "highest_NQR_line_MHz": 0.071}, "Mn": {"Vzz_1e21_V_per_m2": -4.54, "asymmetry": 0.78, "isotope": "55Mn", "quadrupole_coupling_size_MHz": 36.3, "highest_NQR_line_MHz": 9.95}, "Se": {"Vzz_1e21_V_per_m2": -49.6, "asymmetry": 0.16}, "Br1": {"Vzz_1e21_V_per_m2": 15.8, "asymmetry": 0.88, "Vzz_axis": "at 38° to its shortest bond (to Mn)", "isotope": "79Br", "quadrupole_coupling_size_MHz": 118, "highest_NQR_line_MHz": 66.3}, "Br2": {"Vzz_1e21_V_per_m2": -18.3, "asymmetry": 0.29, "Vzz_axis": "at 87° to its shortest bond (to Mn)", "isotope": "79Br", "quadrupole_coupling_size_MHz": 136, "highest_NQR_line_MHz": 69.2}, "Br3": {"Vzz_1e21_V_per_m2": 20.7, "asymmetry": 0.55, "Vzz_axis": "towards a neighbouring Mn", "isotope": "79Br", "quadrupole_coupling_size_MHz": 155, "highest_NQR_line_MHz": 81.2}, "Br4": {"Vzz_1e21_V_per_m2": 66.3, "asymmetry": 0.11, "Vzz_axis": "towards a neighbouring Se", "isotope": "79Br", "quadrupole_coupling_size_MHz": 495, "highest_NQR_line_MHz": 248}, "Br5": {"Vzz_1e21_V_per_m2": -15.7, "asymmetry": 0.81, "Vzz_axis": "at 85° to its shortest bond (to Mn)", "isotope": "79Br", "quadrupole_coupling_size_MHz": 117, "highest_NQR_line_MHz": 64.6}, "Br6": {"Vzz_1e21_V_per_m2": 62.4, "asymmetry": 0.14, "Vzz_axis": "towards a neighbouring Se", "isotope": "79Br", "quadrupole_coupling_size_MHz": 466, "highest_NQR_line_MHz": 234}}}, "structure": {"cell": {"a": 6.711, "b": 7.085, "c": 7.274, "alpha": 96.72, "beta": 93.71, "gamma": 117.26}, "sites": [["Cs", "1a", 0, 0, 0], ["Mn", "1a", 0.7354, 0.4746, 0.2853], ["Se", "1a", 0.3687, 0.5934, 0.6056], ["Br", "1a", 0.1207, 0.5592, 1.2134], ["Br", "1a", 0.4008, 0.2172, 0.4182], ["Br", "1a", 0.5604, 0.4387, 0.9582], ["Br", "1a", 0.4482, -0.0707, -0.2132], ["Br", "1a", 0.7921, -0.1771, 0.4781], ["Br", "1a", 0.9924, 0.4004, 0.6782]], "relaxed_in": "r²SCAN+U+rVV10 (U = 1.7 eV on Mn)", "starting_structure": "a calculated one from the Alexandria database"}, "ground_state": {"method": "r²SCAN+U+rVV10", "program": "dft", "energy_above_hull_meV_per_atom": 111, "magnetic_order": "antiferromagnetic"}, "notes_on_the_results": {"notes": ["By Löwdin's projections, Br3's p orbital along the axis of Vzz holds 1.74 electrons, and the two across it 1.88 each on average; Br4's p orbital along the axis of Vzz holds 1.30 electrons, and the two across it 1.90 each on average; Br6's p orbital along the axis of Vzz holds 1.33 electrons, and the two across it 1.91 each on average. These counts move charge from anions to cations, so they compare only between sites with like neighbours, and to about 0.03 electron. In our tests such counts followed large changes of a gradient, but not always those of about 10%.", "Where the asymmetry is near 1, Vzz's sign and axis say little.", "The remaining notes are on the crystal's structure and ground state.", "The crystal's relaxation moved far from the starting structure."]}, "run_times": {"this_property": ["r²SCAN+U+rVV10 single point with electric field gradients (18 atoms, 75 k-points, spin-polarised): 66 s on 16 vCPUs (Intel Xeon).", "r²SCAN+U+rVV10 single point (18 atoms, 75 k-points, spin-polarised): 2.1 min on 16 vCPUs (Intel Xeon).", "Together these used 52 vCPU-minutes."]}}